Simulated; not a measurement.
{"step": "AlH(CH3)2* + NiCl2* → AlH(CH3)2Cl* + NiCl*", "face": "NiAl(110)", "about": "Part of a network of reactions for the thermal atomic layer deposition of NiAl on itself. The slab was cut from the crystal at rev-vdW-DF2's lattice (a = 2.881 Å), and is 6.2 Å thick, with its lowest 50% of atoms held and Al and Ni outermost. In rev-vdW-DF2 it had the lowest surface energy of 8 endings of 5 low-index faces that aren't polar, each in its smallest cell, at chemical potentials midway between those of the film's equilibria with its two neighbouring solids. In rev-vdW-DF2's tests of this slab with Cl, CO and an adatom, a finer k-mesh than the energies' moved an energy of adsorption by up to 0.02 eV (1.2%), a wider cell (where the site was the same) by 0.01 eV (1.1%), and more held layers by 0.04 eV (2.9%), where the percentages are of those energies' mean size.", "method": "Plane-wave PAW DFT in our DFT code. rev-vdW-DF2 made the structures and vibrations, from starts that learned potentials proposed, and r²SCAN+rVV10, optB88-vdW and RPBE are single points on those structures. optB88-vdW is close kin to rev-vdW-DF2, so their agreement shows little, and RPBE has no dispersion, so it binds large fragments too weakly. A star marks what is adsorbed. Each fragment is alone in its cell on a clean face, where a film that grows is crowded and rough. Energies are electronic, with no zero-point energy unless they say so. The slab is Al32Ni32, with its lowest 32 atoms held, in a cell of 0.94 nm² by 22.5 Å, with a dipole correction. Its k-mesh is 2×2 shifted for structures and 3×3 for energies, which are extrapolated from a Gaussian smearing of 0.2 eV. Each energy had a search for lower electronic states. rev-vdW-DF2's also tested for a magnet, and the other methods have spin only where it found one. Wavenumbers are with the slab held still, so by the reduced mass the stretch of a bond to one of its atoms is too low, by up to about half where that atom is much the lighter. Reactants and products are each at their lowest found, and apart, from runs that aren't among those timed here. For a metal complex that any cycle doses, a whole silane, H2, O2, O3 and N2O, that is only among the forms in which it lands from the gas. Atoms count as bonded within 1.22 times the sum of their covalent radii plus 0.1 Å, and hollows of different stacking aren't told apart.", "search": "The learned potential PET-MAD began 36 scans and 80 guesses with the bonds half made, and refined the lowest. Another learned potential climbed from 32 copies of the lowest tops. DFT tried 1 of the lowest paths, and a lower one may exist. Moves between sites and conformers are taken to be faster than the step. One calculator jumped between all these structures, which is the likely cause of any warning on its trajectory's energy.", "known_errors": ["Against 15 barriers of small molecules on Ru, Rh, Ir and NiAl, derived from measurements (three are those of functionals that match molecular beams, one of them RPBE), the mean absolute error was 0.41 eV (46% of the mean size) in rev-vdW-DF2, 0.50 (55%) in r²SCAN+rVV10, 0.35 (39%) in optB88-vdW and 0.16 (18%) in RPBE. On average rev-vdW-DF2 put the 7 from the gas 0.56 eV (77%) too low, the 5 splittings on the surface 0.29 eV (31%) too low and the 3 recombinations 0.28 eV (22%) too high. In rev-vdW-DF2, 29 differences between them of over 0.2 eV (0.87 on average) were 58% off, and 86% had the right sign. So rev-vdW-DF2 missed our pass mark (0.2 eV and 25%, with differences under 50% off and 85% right in sign). RPBE met it. Trends between faces are barely tested. No measured case had a halogen, a precursor or a large ligand, or was on Mo or a silicide.", "In all 26 whole reactions that were checked against tabulated enthalpies (of metal halides, carbonyls and RuO₄), all four methods put the way from the gaseous precursor to the film too far uphill, by a mean 1.6 to 1.9 eV a molecule (47% to 57% of the mean size). Their spread doesn't show this error, and how it's shared among the steps is unknown.", "A random 162 steps were searched again on PET-MAD alone, about three times as hard and from another seed. In rev-vdW-DF2 its top was over 0.1 eV lower (about 14% of a typical barrier) in 24, and that much higher in 11. Only 10 of the lower ones were converged saddles that lead to the products, and those were at most 0.5 eV lower.", "As a test of the program alone, VASP made r²SCAN+rVV10 single points on the same structures for 1099 steps of smaller fragments without spin. Its barriers differed from our DFT code's by a mean 0.004 eV (0.6% of their mean size), and by at most 0.03."], "outcome": "On the lowest proposed path DFT couldn't converge this step's saddle, so the barrier is only an estimate, which may be too high or too low. The top is no stationary point: DFT relaxed it with its reacting coordinates held where PET-MAD's path was highest, and with springs on any other bond within the adsorbate that was about to part. Its distances from the slab were held too, as a first relaxation slid away from that point or was otherwise unsound. ", "reaction_energy_eV": {"rev-vdW-DF2": 0.56, "r²SCAN+rVV10": 0.81, "optB88-vdW": 0.36, "RPBE": 0.38, "range": "0.45 eV, 85% of their mean size (0.45 eV without RPBE)", "signs": "agree"}, "in_rev-vdW-DF2": {"apart": {"AlH(CH3)2*": "Al to 2 Al and 2 Ni; H to 1 Ni", "NiCl2*": "Ni to 2 Al and 2 Ni; Cl to 1 Al (×2)", "AlH(CH3)2Cl*": "Cl to 1 Al; H to 1 Al", "NiCl*": "Ni to 2 Al and 2 Ni; Cl to 1 Al"}, "at_the_top": {"bonds_to_the_slab_Å": {"Al1–Ni(s)": [2.76], "H10–Ni(s)": [1.61], "Ni11–Al(s)": [2.2], "Ni11–Ni(s)": [2.34, 2.59], "Cl13–Ni(s)": [2.47], "Cl13–Al(s)": [2.8]}, "own_bonds_Å": {"Al1–C2": 1.99, "Al1–C6": 1.99, "Al1–H10": 1.9, "Al1–Ni11": 2.98, "H10–Ni11": 1.63, "Al1–Cl12": 2.17, "Ni11–Cl13": 2.22}, "bader_charge_e": -1.11, "bader_charges_e": {"Al1": 2.26, "C2": -0.71, "C6": -0.71, "Ni11": -0.09, "Cl12": -0.81, "Cl13": -0.56}, "work_function_eV": {"clean": 4.89, "with_it": 5.38}, "d_band_centre_of_the_bonded_atoms_when_clean_eV": -1.53, "largest_move_of_a_slab_atom_Å": 0.32, "wavenumbers_cm-1": "30i 18i 25 46 55 67 98 126 127 134 147 161 170 204 231 260 271 404 512 545 584 624 628 683 699 1151 1178 1188 1364 1372 1379 1385 1396 2872 2895 2937 2960 2970 2971", "structure_Å": "Al1 0.00 0.00 2.77; C2 1.58 -1.06 3.35; H3 2.60 -0.65 3.23; H4 1.58 -2.04 2.86; H5 1.45 -1.23 4.43; C6 -1.74 -0.96 2.80; H7 -2.61 -0.36 2.49; H8 -1.78 -1.94 2.30; H9 -1.89 -1.15 3.89; H10 0.86 1.14 1.52; Ni11 2.48 1.21 1.64; Cl12 -0.56 1.84 3.77; Cl13 4.64 1.06 2.11; Ni(s) 0.53 0.46 0.10; Al(s) 3.13 0.24 -0.22; Ni(s) 2.28 2.72 -0.14; Al(s) 4.78 2.83 -0.06; Ni(s) 5.60 0.43 -0.08"}}, "notes": ["Past the top further bonds part, to give Al(CH3)2Cl* + NiHCl*, so the path doesn't end at the equation's products, and any backward rate follows only from detailed balance."], "run_times": ["a search for a fragment's poses with the learned potential PET-MAD (74 atoms): 594 s on 16 vCPUs (AMD EPYC).", "a search for a step's saddles with the learned potential PET-MAD (77 atoms): 3,566 s on 16 vCPUs (AMD EPYC).", "rev-vdW-DF2 search for a saddle and its ends in our DFT code, with the learned potential PET-MAD choosing the steps (77 atoms): 3,535 s on 16 vCPUs (AMD EPYC).", "rev-vdW-DF2 relaxation of a slab in our DFT code (64 atoms): 23 s on 16 vCPUs (AMD EPYC).", "rev-vdW-DF2 single point on a slab in our DFT code, with a search for lower electronic states, 3 runs (64 to 77 atoms): 11 to 207 s each on 16 vCPUs (AMD EPYC).", "r²SCAN+rVV10 single point on a slab in our DFT code, with a search for lower electronic states, 2 runs (64 to 77 atoms): 71 to 89 s each on 16 vCPUs (AMD EPYC).", "optB88-vdW single point on a slab in our DFT code, with a search for lower electronic states, 2 runs (64 to 77 atoms): 18 to 46 s each on 16 vCPUs (AMD EPYC).", "RPBE single point on a slab in our DFT code, with a search for lower electronic states, 2 runs (64 to 77 atoms): 17 to 43 s each on 16 vCPUs (AMD EPYC).", "searches for saddles and their ends with a learned potential, and not DFT (77 atoms): 16 s on one shared H100.", "rev-vdW-DF2 relaxation of a held top in our DFT code, with the learned potential PET-MAD choosing the steps (77 atoms): 128 s on 16 vCPUs (AMD EPYC).", "rev-vdW-DF2 force constants of an adsorbate by finite differences in our DFT code, 3 runs (77 atoms): 337 to 382 s each on 16 vCPUs (AMD EPYC)."]}